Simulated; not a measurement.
{"formula": "Li2PbRuCl8", "space_group": "P-1", "property": "relaxed structure and formation energy", "method": {"name": "r²SCAN+rVV10", "program": "dft"}, "notes": ["The values with spin–orbit coupling rest on a further run, with no atom moved and the spins started along c. All the others leave it out. In our tests on four compounds of Pb, formation energies lay 0.12 eV per atom below measured enthalpies on average without the coupling, and 0.03 below with it.", "The hull is built from a list of measured and predicted phases of these elements, in the same method. Most of those were relaxed by a learned potential and then loosely by DFT, which in a few left the potential's cell as it was.", "In our tests the cohesive energies of 22 transition metals missed by 0.4 eV per atom on average, and a compound carries its elements' errors in proportion.", "Without spin–orbit coupling, which lowers free atoms of Tl, Pb, Bi and Po, the cohesive energy is too high.", "A label such as Cl1 counts that element's sites, in the structure's order.", "The formation energy is relative to bcc Li, fcc Pb, hcp Ru and Cl₂ molecules.", "Our list of phases has no other structure of this formula, so none was compared.", "Its gap is called direct or indirect in the zone of the magnetic cell, which is twice as large as the crystal's primitive cell and folds its bands.", "Without a U, the gap in r²SCAN+rVV10 of a compound with moments on an open d shell can be several times too narrow.", "The magnetic orders were compared without spin–orbit coupling, which is strong on Ru, and can change which is lowest.", "r²SCAN+rVV10 can choose the wrong magnetic order, or give one to a crystal that really has none."], "structure": {"cell": {"a": 6.116, "b": 6.322, "c": 8.067, "alpha": 67.8, "beta": 89.27, "gamma": 79.83}, "sites": [["Li", "2i", 0.4675, 0.3212, 0.1938], ["Pb", "1a", 0, 0, 0], ["Ru", "1b", 0, 0, 0.5], ["Cl", "2i", 0.076, 0.2715, 0.2177], ["Cl", "2i", 0.1423, 0.2128, 0.6407], ["Cl", "2i", 0.3462, 0.7751, 0.5193], ["Cl", "2i", 0.4339, 0.7256, 0.0734]], "relaxed_in": "r²SCAN+rVV10", "before_relaxation": {"source": "a calculated one from the Alexandria database", "space_group": "P-1", "cell": {"a": 6.348, "b": 6.78, "c": 8.196, "alpha": 68.19, "beta": 88.05, "gamma": 79.79}, "sites": [["Li", "2i", 0.4671, 0.3356, 0.1903], ["Pb", "1a", 0, 0, 0], ["Ru", "1b", 0, 0, 0.5], ["Cl", "2i", 0.1019, 0.2356, 0.2223], ["Cl", "2i", 0.1324, 0.2009, 0.6397], ["Cl", "2i", 0.3335, 0.7775, 0.5357], ["Cl", "2i", 0.4066, 0.7201, 0.0659]]}}, "values": {"formation_energy_eV_per_atom": -1.351, "energy_above_hull_meV_per_atom": 59, "cohesive_energy_eV_per_atom": 3.31, "band_gap_eV": 0.32, "gap_is_direct": false, "least_direct_gap_eV": 0.46, "density_g_per_cm3": 3.54, "volume_Å3_per_atom": 23.65, "magnetic_order": "antiferromagnetic", "kind_of_order_is_decided_in_this_method": true, "net_moment_μB_per_formula_unit": 0.0, "formation_energy_with_spin_orbit_eV_per_atom": -1.325, "band_gap_with_spin_orbit_eV": 0.3, "dimensions_of_bonding": 3, "is_polar": false, "nearest_neighbours_Å": {"Ru–Cl": 2.3, "Li–Cl": 2.34, "Pb–Cl": 2.84}, "neighbours": {"Li": "4 Cl (2 at 2.34, 1 at 2.40 and 1 at 2.47 Å) [LiCl₄, with angles of 95 to 136°]", "Pb": "6 Cl (2 at 2.84, 2 at 2.89 and 2 at 2.97 Å) [PbCl₆ octahedron, angles 70 to 110°]", "Ru": "6 Cl (2 at 2.30, 2 at 2.33 and 2 at 2.38 Å) [RuCl₆ octahedron]", "Cl1": "1 Ru at 2.38 Å, 1 Li at 2.47 Å and 1 Pb at 2.97 Å", "Cl2": "1 Ru at 2.33 Å and 1 Pb at 2.89 Å (Ru–Cl–Pb 100°)", "Cl3": "1 Ru at 2.30 Å and 1 Li at 2.40 Å", "Cl4": "2 Li at 2.34 Å (85° apart) and 1 Pb at 2.84 Å"}, "shortest_distances_of_other_pairs_Å": {"Li–Li": 3.16, "Li–Ru": 3.86}, "lowest_mixture_of_other_formulas": [{"formula": "Li2RuCl6", "space_group": "P-31c", "share_of_atoms": 0.75, "formation_energy_eV_per_atom": -1.391, "structure_is_by_analogy": true}, {"formula": "PbCl2", "space_group": "Pnma", "share_of_atoms": 0.25, "formation_energy_eV_per_atom": -1.464, "structure_is_from": "the Materials Project"}], "energy_above_that_mixture_meV_per_atom": 59}, "notes_on_the_results": {"notes": ["DFT reaches this structure both by itself and after a learned potential has taken the relaxation's first steps. No distortion of lower symmetry was looked for, except any that an order of spins or orbitals brings, so the crystal may be unstable against one.", "Through its 4 Cl, Li shares an edge with 1 Li, and corners with 3 Pb and 2 Ru. Through its 6 Cl, Pb shares edges with 2 Ru, and corners with 6 Li. Through its 6 Cl, Ru shares edges with 2 Pb, and corners with 4 Li.", "Spin–orbit coupling changes the gap by at most a third, and on average narrows the direct gaps by under a third of the least one, so the bands are taken not to be inverted by it."], "on_the_method": {"known_error": "On compounds with a large volume per atom in our tests, it missed measured formation enthalpies by 0.06 eV per atom and volumes by 1.7% on average. Its competing phases and elements may have used any of our builds. Put on one zero, their energies agreed within 0.13 meV per atom in nine of ten, but about one magnetic run in fifty ended in another state."}}, "run_times": {"relaxation_and_ground_state": ["The learned potential PET-MAD, first guess at the structure, which DFT may not use (12 atoms): 14 s on 4 vCPUs (Intel Xeon).", "r²SCAN+rVV10 single point, 25 runs (spin-polarised): from 6 s (12 atoms, 48 k-points, light settings) to 26 s (12 atoms, 144 k-points) on 16 vCPUs (Intel Xeon), summing to 5.5 min.", "r²SCAN+rVV10 single point (12 atoms, 48 k-points, light settings): 8 s on 4 vCPUs (AMD EPYC).", "r²SCAN+rVV10 relaxation, 3 runs (12 atoms, spin-polarised): from 7 s (36 k-points, 2 steps) to 40 s (75 k-points, 7 steps) on 16 vCPUs (Intel Xeon), summing to 61 s.", "r²SCAN+rVV10 single point with band energies, 4 runs (24 atoms, spin-polarised): from 22 s (24 k-points, bands at 13 k-points) to 50 s (72 k-points, bands at 73 k-points) on 16 vCPUs (Intel Xeon), summing to 2.5 min.", "r²SCAN+rVV10+SOC single point with band energies, 2 runs (24 atoms, 24 k-points): 40 s (bands at 13 k-points) and 58 s (with a search for the band edges over many further k-points) on 16 vCPUs (Intel Xeon).", "Together these used 2.9 vCPU-hours."]}}